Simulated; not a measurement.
{"formula": "Zr2CrPd", "space_group": "P4/mmm", "property": "magnetic moments under pressure", "method": {"name": "r²SCAN, from cells of slightly less and more volume with the shape and atoms relaxed, at 0 K", "program": "dft", "known_error": "In our tests of r²SCAN on three strongly magnetic metals, the net moment's fall with pressure was within 12% of the measured one in two of them, but three times too small in YFe₂, and in 29 crystals whose d ln m/d ln V was 1 or more, another meta-GGA found no magnetic order in half, and typically differed by a factor of two in the rest."}, "notes": ["The remaining notes are on the crystal's structure and ground state.", "r²SCAN puts the magnetic metals Cr, Fe and Co too low in energy beside many of their compounds, so one that has been made can seem unstable, most of all where that element is among its competing phases.", "r²SCAN can give a metal moments that are too large, or that the real one lacks, and can choose the wrong order."], "structure": {"cell": {"a": 3.232, "c": 6.952}, "sites": [["Zr", "2g", 0, 0, 0.2431], ["Cr", "1c", 0.5, 0.5, 0], ["Pd", "1d", 0.5, 0.5, 0.5]], "relaxed_in": "r²SCAN", "starting_structure": "a calculated one from the Alexandria database"}, "values": {"log_moment_slope_with_log_volume": 2.93, "hydrostatic_bulk_modulus_GPa": 117}, "ground_state": {"method": "r²SCAN", "program": "dft", "energy_above_hull_meV_per_atom": 118, "magnetic_order": "ferromagnetic"}, "notes_on_the_results": {"notes": ["With 2% less and more volume (steps of 0.02 in ln V), and the shape and atoms relaxed, in the same magnetic order, the pressure changes by +2.42 and −2.26 GPa, which is a bulk modulus of 117 GPa. Each 1% of volume changes a by 0.29% and c by 0.43%.", "The integral of the spin density's size, which is 0.89 μB per atom, changes by −6.10% when squeezed and by +5.60% when stretched, so d ln m/d ln V is 2.93. The net moment changes by −0.043 and +0.034 μB per formula unit."]}, "run_times": {"this_property": ["r²SCAN relaxation in a fixed cell, 5 runs (4 atoms, 2,890 k-points, spin-polarised): from 13 s (1 step) to 34 s (3 steps) on 16 vCPUs (Intel Xeon), summing to 1.9 min."]}}